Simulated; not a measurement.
{"series": "Co on In's site in In2O3, at each charge, as a scatterer of heat", "what_changes": "the charge", "about": "These values are gathered from the members' own records, and the series may have further members that aren't given here. A pair of members is compared in the methods that have both. The methods disagree on it if two put it in opposite orders, each by more than any stated margin, and it's otherwise too close to tell if one is within that margin. Signs are counted likewise. A percentage is null where the mean size is within the margin. Agreement between methods doesn't show that they're right.", "quantities": [{"quantity": "the thermal resistivity that 1e20 defects per cm³ add at 300 K, in m K/kW", "methods_and_checks": ["Each value is from VASP's force constants in that method, our T-matrix for one defect, and phono3py's Boltzmann equation, with our own sum over the three lowest branches. HSE06 and PBEsol take part of their force constants from r²SCAN, so the three aren't independent. Scattering by free carriers is left out, and for dopants that give them the measured added resistivity is typically four times r²SCAN's. For other impurities r²SCAN's is typically off by a factor of 1.6, either way. Both missed our pass mark of 1.5. Defects nearly always lower the conductivity, so the tally of signs says little here."], "members": [{"member": "a charge of +1", "note": "It's at 8a (0, 0, 0).", "r²SCAN": 5.31, "HSE06": 5.14, "PBEsol": 5.64}, {"member": "a charge of 0", "note": "It's at 8a (0, 0, 0).", "r²SCAN": 4.2, "HSE06": 3.79, "PBEsol": 4.86}], "agreement": {"all methods": {"on_each_member's_sign": {"agree": 2, "disagree": 0}, "on_each_pair's_order": {"agree": 1, "disagree": 0}}, "HSE06 against r²SCAN": {"on_each_member's_sign": {"agree": 2, "disagree": 0}, "on_each_pair's_order": {"agree": 1, "disagree": 0}, "mean_difference": -0.29, "mean_absolute_difference_as_percent_of_the_mean_size": 6.1, "mean_absolute_difference_in_changes_between_members_as_percent_of_their_mean_size": 21.6}, "PBEsol against r²SCAN": {"on_each_member's_sign": {"agree": 2, "disagree": 0}, "on_each_pair's_order": {"agree": 1, "disagree": 0}, "mean_difference": 0.495, "mean_absolute_difference_as_percent_of_the_mean_size": 10.4, "mean_absolute_difference_in_changes_between_members_as_percent_of_their_mean_size": 29.7}}}, {"quantity": "the fall in the conductivity, as a mean over directions, at 300 K with 1e20 defects per cm³, in per cent", "methods_and_checks": ["Each value is from VASP's force constants in that method, our T-matrix for one defect, and phono3py's Boltzmann equation, with our own sum over the three lowest branches. HSE06 and PBEsol take part of their force constants from r²SCAN, so the three aren't independent. Scattering by free carriers is left out, and for dopants that give them the measured added resistivity is typically four times r²SCAN's. For other impurities r²SCAN's is typically off by a factor of 1.6, either way. Both missed our pass mark of 1.5. Defects nearly always lower the conductivity, so the tally of signs says little here."], "members": [{"member": "a charge of +1", "note": "It's at 8a (0, 0, 0).", "r²SCAN": 6.4, "HSE06": 5.9, "PBEsol": 6.4}, {"member": "a charge of 0", "note": "It's at 8a (0, 0, 0).", "r²SCAN": 5.1, "HSE06": 4.4, "PBEsol": 5.6}], "agreement": {"margin": 1.0, "all methods": {"on_each_member's_sign": {"agree": 2, "disagree": 0}, "on_each_pair's_order": {"agree": 0, "disagree": 0, "too_close_to_tell": 1}}, "HSE06 against r²SCAN": {"on_each_member's_sign": {"agree": 2, "disagree": 0}, "on_each_pair's_order": {"agree": 1, "disagree": 0}, "mean_difference": -0.6, "mean_absolute_difference_as_percent_of_the_mean_size": 10.4, "mean_absolute_difference_in_changes_between_members_as_percent_of_their_mean_size": 15.4}, "PBEsol against r²SCAN": {"on_each_member's_sign": {"agree": 2, "disagree": 0}, "on_each_pair's_order": {"agree": 0, "disagree": 0, "too_close_to_tell": 1}, "mean_difference": 0.25, "mean_absolute_difference_as_percent_of_the_mean_size": 4.3, "mean_absolute_difference_in_changes_between_members_as_percent_of_their_mean_size": 38.5}}}, {"quantity": "the guest's mean stiffness against being moved alone, as a change in per cent from that of the atom that it replaces", "methods_and_checks": ["Each value is from VASP's force constants in that method, our T-matrix for one defect, and phono3py's Boltzmann equation, with our own sum over the three lowest branches. HSE06 and PBEsol take part of their force constants from r²SCAN, so the three aren't independent. Scattering by free carriers is left out, and for dopants that give them the measured added resistivity is typically four times r²SCAN's. For other impurities r²SCAN's is typically off by a factor of 1.6, either way. Both missed our pass mark of 1.5."], "members": [{"member": "a charge of +1", "note": "It's at 8a (0, 0, 0).", "r²SCAN": 43.0, "HSE06": 51.0, "PBEsol": 47.0}, {"member": "a charge of 0", "note": "It's at 8a (0, 0, 0).", "r²SCAN": 29.0, "HSE06": 32.0, "PBEsol": 39.0}], "agreement": {"margin": 2.0, "all methods": {"on_each_member's_sign": {"agree": 2, "disagree": 0}, "on_each_pair's_order": {"agree": 1, "disagree": 0}}, "HSE06 against r²SCAN": {"on_each_member's_sign": {"agree": 2, "disagree": 0}, "on_each_pair's_order": {"agree": 1, "disagree": 0}, "mean_difference": 5.5, "mean_absolute_difference_as_percent_of_the_mean_size": 15.3, "mean_absolute_difference_in_changes_between_members_as_percent_of_their_mean_size": 35.7}, "PBEsol against r²SCAN": {"on_each_member's_sign": {"agree": 2, "disagree": 0}, "on_each_pair's_order": {"agree": 1, "disagree": 0}, "mean_difference": 7.0, "mean_absolute_difference_as_percent_of_the_mean_size": 19.4, "mean_absolute_difference_in_changes_between_members_as_percent_of_their_mean_size": 42.9}}}]}